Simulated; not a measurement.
{"formula": "ReTeS", "space_group": "F-43m", "property": "lattice thermal conductivity", "of": {"temperature_K": 300}, "method": {"name": "the phonons' Boltzmann equation with three-phonon, four-phonon and isotope scattering, and wave-like tunnelling between branches, on forces from r²SCAN", "program": "The DFT code, phono3py 4.13 and FourPhonon 1.3, with our own scripts for the force constants", "known_error": "In our test of r²SCAN near 300 K on 44 crystals that are bonded in three dimensions, it lay typically 13% above single crystals' measured values and 50% above polycrystals', and one in ten was off by a factor of 2."}, "notes": ["The conductivity is a mean over directions, for the perfect lattice as it is at 0 K, whether or not that survives to this temperature.", "The force constants were fitted to the forces in 62 randomly displaced supercells, without the long-range forces of Born charges, for which the crystal's gap in r²SCAN is too narrow.", "The strongest bonds set the cubic forces' share, which says little of a loosely held atom.", "The carriers' medians are weighted by the heat that each mode carries, and that of the free path needn't be the product of the other two. These medians follow whichever modes still carry the heat, so more scattering can raise them.", "Branches are counted from the lowest at each wavevector.", "The phonons' mesh has 729 wavevectors, and a listed mode's share of the heat is that of all its equivalent wavevectors together. The modes nearest Γ also stand for the longer waves that the mesh misses, so their shares, and those of the lowest frequencies, depend on the mesh.", "Tunnelling between branches is in the conductivity, and is left out of the shares of the heat and of the medians.", "The grains' walls are taken to scatter every phonon.", "The crystal is taken as perfectly ordered, and any mixing of its elements on one kind of site, as in a solid solution, would usually lower the conductivity, and greatly if their masses differ widely.", "Wavevectors q are in the reciprocal axes of the conventional cell.", "The values leave out spin–orbit coupling.", "The remaining notes are on the crystal's structure and ground state.", "With spin–orbit coupling a gap in r²SCAN is usually too narrow, so it needn't be nearer the real one than the gap without."], "caution": "The crystal's structure or ground state is in some doubt; see the notes after the results.", "structure": {"cell": {"a": 10.136}, "sites": [["Re", "16e", 0.0973, 0.0973, 0.0973], ["Te", "16e", 0.3723, 0.3723, 0.3723], ["S", "16e", 0.8716, 0.8716, 0.8716]], "relaxed_in": "r²SCAN", "starting_structure": "a measured one from the Crystallography Open Database"}, "values": {"conductivity_W_per_m_K": 13, "isotopically_pure_conductivity_W_per_m_K": 13, "conductivity_in_100_nm_grains_W_per_m_K": 5.6, "frequency_below_which_heat_is_carried_in_100_nm_grains_cm-1": {"50%": 60, "90%": 116}, "percent_of_heat_by_the_lowest_three_branches_in_100_nm_grains": 75, "lattice_thermal_diffusivity_mm2_per_s": 7.4, "isochoric_heat_capacity_MJ_per_m3_K": 1.72, "heat_carriers": {"median_free_path_nm": 120, "median_speed_km_per_s": 2.2, "median_lifetime_ps": 52, "percent_of_heat_capacity_that_carries_half_the_heat": 1.7}, "frequency_below_which_heat_is_carried_cm-1": {"50%": 50, "90%": 96}, "percent_of_heat_by_frequency_cm-1": {"0 to 20": 9, "20 to 40": 25, "40 to 60": 33, "60 to 80": 18, "80 to 100": 5, "100 to 120": 5, "over 120": 4}, "percent_of_heat_by_branch": {"1": 27, "2": 31, "3": 29, "4": 1, "5": 2, "6": 3, "7 to 36": 8}, "modes_that_carry_the_most_heat": [{"branch": 3, "at": "q = (2/9, 0, 0)", "equivalent_wavevectors": 6, "frequency_cm-1": 28, "speed_km_per_s": 3.7, "lifetime_ps": 200, "percent_of_heat": 4.9}, {"branch": 3, "at": "q = (1/3, 1/9, 1/9)", "equivalent_wavevectors": 24, "frequency_cm-1": 47, "speed_km_per_s": 3.5, "lifetime_ps": 58, "percent_of_heat": 3.8}, {"branch": 3, "at": "q = (1/9, 1/9, 1/9)", "equivalent_wavevectors": 8, "frequency_cm-1": 26, "speed_km_per_s": 4.0, "lifetime_ps": 88, "percent_of_heat": 3.6}, {"branch": 3, "at": "q = (2/9, 2/9, 0)", "equivalent_wavevectors": 12, "frequency_cm-1": 41, "speed_km_per_s": 3.6, "lifetime_ps": 84, "percent_of_heat": 3.2}, {"branch": 2, "at": "q = (1/9, 1/9, 1/9)", "equivalent_wavevectors": 8, "frequency_cm-1": 14, "speed_km_per_s": 2.2, "lifetime_ps": 260, "percent_of_heat": 3.2}, {"branch": 1, "at": "q = (1/9, 1/9, 1/9)", "equivalent_wavevectors": 8, "frequency_cm-1": 14, "speed_km_per_s": 2.2, "lifetime_ps": 260, "percent_of_heat": 3.2}, {"branch": 1, "at": "q = (1/3, 1/9, 1/9)", "equivalent_wavevectors": 24, "frequency_cm-1": 28, "speed_km_per_s": 2.4, "lifetime_ps": 73, "percent_of_heat": 2.3}, {"branch": 3, "at": "q = (1/3, 1/3, 1/9)", "equivalent_wavevectors": 24, "frequency_cm-1": 60, "speed_km_per_s": 3.1, "lifetime_ps": 46, "percent_of_heat": 2.2}], "heat_capacity_weighted_anharmonic_linewidth_percent_of_frequency": 0.28, "cubic_forces_at_classical_thermal_displacements_percent_of_harmonic": 12, "four_phonon_percent_of_heat_carrying_phonons_scattering": 2, "tunnelling_percent_of_conductivity": 1}, "ground_state": {"method": "r²SCAN", "program": "dft", "energy_above_hull_meV_per_atom": 0, "magnetic_order": "none"}, "notes_on_the_results": {"notes": ["The conductivity would be 2% higher without four-phonon scattering, and 2% lower in the relaxation-time approximation.", "Our own correction for the longest sound waves, which phono3py's mesh samples poorly, gives 10% of the conductivity.", "By the fitted force constants, the lowest optical mode at Γ is 92 cm⁻¹, with 52% of its kinetic energy on Re, 34% on Te and 14% on S; and the lowest mode of the waves that double the cell, at L, is 49 cm⁻¹, moving the atoms mostly across the wavevector, with 54% of its kinetic energy on Re, 36% on Te and 10% on S. A mode can be low because its atoms are heavy, so these shares needn't show which atom is held most loosely.", "A separate calculation of its harmonic spectrum, by frozen waves, found no imaginary mode at its own wavevectors.", "The remaining notes are on the crystal's structure and ground state.", "In r²SCAN, a gap as narrow as this crystal's is often half the real one, or less."]}, "run_times": {"this_property": ["Drawing of randomly displaced supercells: 1 s on 4 vCPUs (Intel Xeon).", "r²SCAN single point, 66 runs: from 16 s (36 atoms, 24 k-points) to 65 s (60 atoms, 36 k-points) on 16 vCPUs, summing to 32 min.", "phono3py and FourPhonon, phonon Boltzmann transport with three-phonon scattering and randomly sampled four-phonon processes, after a fit of force constants to given forces (12 atoms, 729 three-phonon q-points): 78 s on 16 vCPUs (AMD EPYC).", "Together these used 8.8 vCPU-hours."]}}